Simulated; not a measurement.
{"formula": "Nb3Ge", "space_group": "Pm-3n", "property": "sound speeds, the Debye temperature, and rough estimates of the thermal conductivity", "method": {"name": "Christoffel's equation for sound, starting from the crystal as relaxed in r²SCAN", "program": "VASP 6.6.1", "in_general": "The elastic constants, from strained cells in the ground state's own method, give the speeds and the Debye temperature. Cahill's model gives the conductivity of a glass, and Slack's formula a rough one for the crystal, with no scattering calculated and the anharmonicity guessed from Poisson's ratio. In our test on 51 measured crystals, with r²SCAN's elastic constants, Slack's was typically off by a factor of 2.6, either way. The ground state's own program gives the stresses. Our own scripts fit the elastic constants to them, and apply the published formulas."}, "structure": {"cell": {"a": 5.144}, "sites": [["Nb", "6c", 0.25, 0, 0.5], ["Ge", "2a", 0, 0, 0]], "relaxed_in": "r²SCAN", "starting_structure": "a calculated one from the Materials Project"}, "values": {"longitudinal_sound_speed_of_a_polycrystal_in_km/s": null, "shear_sound_speed_of_a_polycrystal_in_km/s": null, "Debye_mean_of_the_sound_speeds_in_km/s": null, "highest_sound_speed_in_any_direction_in_km/s": null, "lowest_sound_speed_in_any_direction_in_km/s": null, "acoustic_impedance_of_a_polycrystal_in_MRayl": null, "Debye_temperature_from_the_elastic_constants_in_K": null, "least_lattice_thermal_conductivity_at_300_K_by_Cahill's_model_in_W/(m_K)": null, "lattice_thermal_conductivity_at_300_K_by_Slack's_formula_in_W/(m_K)": null}, "notes_on_the_results": {"notes": ["Sound, from the elastic constants by VASP's r²SCAN: not settled. A strained cell lies 0.7 meV per atom lower than it would if its stress were linear in the strain, so the stresses give no reliable elastic constants. That can happen where a strain lets an open shell's orbitals or spins settle into another state, or where the crystal is near an instability."]}, "run_times": {"this_calculation": ["The learned potential PET-OMat, finite-difference Hessian to precondition DFT's relaxation, 4 runs (8 atoms): 1 to 9 s each on 4 vCPUs, summing to 25 s.", "VASP, r²SCAN relaxation in a fixed cell for the elastic constants, 3 runs (8 atoms, 13×13×13 k-mesh, spin-polarised): from 51 min (5 steps) to 2.2 h (10 steps) on 32 vCPUs, summing to 4.5 h.", "VASP, r²SCAN relaxation in a fixed cell for the elastic constants (8 atoms, 13×13×13 k-mesh, spin-polarised, 1 step): 5.4 min on 16 vCPUs (AMD EPYC).", "Together these used 147 vCPU-hours."]}}